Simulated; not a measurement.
{"formula": "C18H8F6N2", "space_group": "P2_1/c", "property": "relaxed structure and formation energy", "method": {"name": "r²SCAN+rVV10", "program": "dft", "known_error": "On molecular and organic crystals with hydrogen in our tests, none with a Hubbard U, it put 14 formation energies 0.1 eV per atom below their measured enthalpies, and made volumes 5% too small, on average. Its competing phases and elements may have used any of our builds. Put on one zero, their energies agreed within 0.13 meV per atom in nine of ten, but about one magnetic run in fifty ended in another state."}, "notes": ["The hull is built from a list of measured and predicted phases of these elements, in the same method. Most of those were relaxed by a learned potential and then loosely by DFT, which in a few left the potential's cell as it was.", "The formation energy leaves out zero-point energy, which matters with so much hydrogen.", "The cohesive energy is relative to free atoms, and not to free molecules.", "An organic compound can lie far above the hull and still keep, since its bonds change only over high barriers.", "The groups are judged by their atoms' distances, and leave out bonds to metals.", "A label such as C1 counts that element's sites, in the structure's order.", "The formation energy is relative to graphite, H₂ molecules, N₂ molecules and F₂ molecules.", "Our list of phases has no other structure of this formula, so none was compared.", "In a crystal of molecules, the gap in r²SCAN+rVV10 was typically 35 to 45% narrower than by G₀W₀ in our tests."], "structure": {"cell": {"a": 7.763, "b": 11.68, "c": 8.821, "beta": 117.58}, "sites": [["C", "4e", 0.0882, 0.0205, 0.0587], ["C", "4e", 0.1348, 0.5735, 0.8298], ["C", "4e", 0.1641, 0.0201, 0.2459], ["C", "4e", 0.1928, 0.6767, 0.0947], ["C", "4e", 0.2193, 0.0672, 0.0038], ["C", "4e", 0.2138, 0.5723, 0.0067], ["C", "4e", 0.2738, 0.1132, 0.3421], ["C", "4e", 0.3212, 0.0208, 0.6024], ["C", "4e", 0.3497, 0.1138, 0.5185], ["H", "4e", 0.0554, 0.6479, 0.759], ["H", "4e", 0.2981, 0.1863, 0.2787], ["H", "4e", 0.3812, 0.0207, 0.7404], ["H", "4e", 0.4322, 0.1871, 0.5902], ["N", "4e", 0.3354, 0.1058, 0.9711], ["F", "4e", 0.0221, 0.7309, 1.0007], ["F", "4e", 0.2029, 0.6535, 0.2478], ["F", "4e", 0.3332, 0.7551, 0.1225]], "relaxed_in": "r²SCAN+rVV10", "before_relaxation": {"source": "a measured one from the Crystallography Open Database", "space_group": "P2_1/c", "cell": {"a": 8.033, "b": 11.976, "c": 8.98, "beta": 118.62}, "sites": [["C", "4e", 0.0856, 0.0191, 0.0574], ["C", "4e", 0.1409, 0.5735, 0.8281], ["C", "4e", 0.1637, 0.0193, 0.2458], ["C", "4e", 0.2014, 0.6742, 0.0904], ["C", "4e", 0.2131, 0.0661, 0.0028], ["C", "4e", 0.218, 0.573, 0.0041], ["C", "4e", 0.2637, 0.111, 0.3401], ["C", "4e", 0.3166, 0.0202, 0.597], ["C", "4e", 0.3384, 0.1115, 0.5145], ["H", "4e", 0.0731, 0.637, 0.7644], ["H", "4e", 0.2811, 0.1739, 0.2846], ["H", "4e", 0.3687, 0.0209, 0.7169], ["H", "4e", 0.405, 0.1753, 0.5778], ["N", "4e", 0.3215, 0.1039, 0.9686], ["F", "4e", 0.0406, 0.7307, 0.9981], ["F", "4e", 0.2073, 0.6521, 0.2386], ["F", "4e", 0.3408, 0.7474, 0.1248]]}}, "values": {"formation_energy_eV_per_atom": -0.33, "energy_above_hull_meV_per_atom": 329, "cohesive_energy_eV_per_atom": 5.4, "band_gap_eV": 2.39, "gap_is_direct": true, "least_direct_gap_eV": 2.39, "density_g_per_cm3": 1.72, "volume_Å3_per_atom": 10.43, "magnetic_order": "none", "covalent_groups_of_non_metals_per_formula_unit": {"C18H8F6N2": 1}, "dimensions_of_bonding": 0, "is_polar": false, "nearest_neighbours_Å": {"C–H": 1.08, "C–N": 1.16, "C–F": 1.34, "C–C": 1.37}, "neighbours": {"C1, C3 and C6": "3 C at 1.37 to 1.50 Å", "C2, C7, C8 and C9": "1 H at 1.08 Å and 2 C at 1.39 to 1.40 Å (C–C–C 119 to 120°)", "C4": "3 F (1 at 1.34, 1 at 1.35 and 1 at 1.36 Å) and 1 C at 1.50 Å", "C5": "1 N at 1.16 Å and 1 C at 1.42 Å (N–C–C 175°)", "H1, H2, H3 and H4": "1 C at 1.08 Å", "N": "1 C at 1.16 Å", "F1, F2 and F3": "1 C at 1.34 to 1.36 Å"}, "lowest_mixture_of_other_formulas": [{"formula": "C", "share_of_atoms": 0.519}, {"formula": "NH4(HF)3F", "space_group": "R3c", "share_of_atoms": 0.403, "formation_energy_eV_per_atom": -1.365, "structure_is_from": "the Materials Project"}, {"formula": "CF4", "space_group": "C2/c", "share_of_atoms": 0.052, "formation_energy_eV_per_atom": -2.036, "structure_is_from": "the Materials Project"}, {"formula": "N2", "space_group": "P4_2/mnm", "share_of_atoms": 0.025, "formation_energy_eV_per_atom": -0.047, "structure_is_from": "the Materials Project"}], "energy_above_that_mixture_meV_per_atom": 329}, "measured": ["Measured at 150 K: a = 8.033 Å, b = 11.976 Å, c = 8.980 Å and β = 118.62° (Journal of Organic Chemistry, 2004; COD 4021257). The relaxed volume is 6.5% smaller. In the measured cell, the relaxed fractional coordinates put every atom but H within 0.17 Å of its measured place, and every H within 0.24 Å. A measured place of H is often rough, above all where it was found with X-rays, which hardly see H and put it too near the atom that it is bonded to."], "notes_on_the_results": {"notes": ["DFT reaches this structure both by itself and after a learned potential has taken the relaxation's first steps. No distortion of lower symmetry was looked for, except any that an order of spins or orbitals brings, so the crystal may be unstable against one.", "Its volume ends 7% smaller than in the measured structure from which it began. The calculation leaves out thermal and zero-point expansion.", "The strongest bonds, judged by their lengths, form separate C₁₈H₈N₂F₆ groups, and the shortest contact between those is H–F at 2.43 Å. Between atoms other than H it is C–F at 3.00 Å.", "No moments survive from a start with parallel spins.", "The band gap is direct, at the zone-boundary point k = (0, 0.5, 0.5). Here k is in the reciprocal axes of the conventional cell."]}, "run_times": {"relaxation_and_ground_state": ["The learned potential PET-MAD, first guess at the structure, which DFT may not use (68 atoms): 42 s on 4 vCPUs (AMD EPYC).", "r²SCAN+rVV10 single point, 2 runs (68 atoms, spin-polarised): 21 s (16 k-points) and 41 s (20 k-points) on 16 vCPUs (Intel Xeon).", "r²SCAN+rVV10 relaxation, 4 runs (68 atoms): from 15 s (20 k-points, 2 steps) to 89 s (16 k-points, 15 steps) on 16 vCPUs (Intel Xeon), summing to 2.9 min.", "r²SCAN+rVV10 single point with band energies, 3 runs (68 atoms, 20 k-points): from 18 s (bands at 17 k-points) to 35 s (bands at 70 k-points) on 16 vCPUs, summing to 81 s.", "Together these used 88 vCPU-minutes."]}}